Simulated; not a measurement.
{"property": "capture of carriers at a defect's level", "host": "wurtzite GaN", "formula": "GaN", "space_group": "P6_3mc", "defect": "P on a site of N next to an interstitial H", "symbol": "P_N–H_i", "level": "(0/-1)", "method": "Every value is calculated by DFT, and not measured, in our plane-wave PAW DFT code. Each is under its method's name: the screened hybrid HSE06; DD-r²SCAN, which is r²SCAN with a share of 1/ε∞ = 0.184 of unscreened exact exchange; the middle-range hybrid HISS; or plain r²SCAN, whose gap is too narrow. The cell has 156 sites, on r²SCAN's lattice, with one mean-value k-point and smooth cutoffs centred on 480 eV (HSE06 and HISS) and 510 eV (DD-r²SCAN and r²SCAN). Each charge's start came from a search of many sites, shapes and spins in r²SCAN and HSE06, on an earlier build. HSE06 relaxed those starts. To find two states that a downhill path joins, one charge's structure is then given the other charge and relaxed. Each method relaxed both states at those spins, and followed each along the line through the minima, with closed shells kept unpolarised. Lower electronic states were searched for at both minima's structures, and not at the other points. The points take a looser SCF tolerance than the default, which moved a test's energy by under 0.2 meV. Where the carrier leaves its orbital on the defect, the difference of the two curves is extended as a straight line. Levels have Kumagai and Oba's correction (Phys. Rev. B 89, 195205), and count from that method's own band edges. The ions beyond the cell are added, as a second vibration that a point charge displaces, to the relaxation energies, Huang–Rhys factors, light, barriers and cross-sections. Cross-sections follow Alkauskas, Yan and Van de Walle (Phys. Rev. B 90, 075202), on each method's anharmonic curves. All take HSE06's electron–phonon coupling with the bands within 26 meV of the edge, uncorrected for the cell's charge, and a point charge's Sommerfeld factor at HSE06's harmonic mean mass. That analysis is by our own code. There is no spin–orbit coupling, dispersion term, vibrational entropy or narrowing of the gap by vibrations.", "lab_check": {"result": "This kind missed most of the marks that were set before it was compared with measurements. Only its levels passed. The figures are HSE06's, mostly for Si, Ge and GaN, and no gate oxide or silicon nitride was checked.", "levels": "Passed in HSE06 and DD-r²SCAN, and missed in the other two. 55 of 57 were found, and missed by 0.13 eV on average (10% of the gap), and by up to 0.67. DD-r²SCAN's missed by 0.13, HISS's by 0.18 and r²SCAN's by 0.28. Differences within a host missed by 0.14 eV, which is 90% of their mean size, though those over 0.2 eV had the right sign in 93% of pairs. The only three in oxides (Ga₂O₃ and ZnO) were all about 0.4 eV too shallow (34 to 71% of their depth). HSE06's gaps of GaN and AlN are 8% too narrow, and the other hybrids' 5 to 16% too wide. Oxides' gaps may be further off.", "relaxation_energies": "Missed. 20 were too large by 0.17 eV on average (53% of the measured mean), as an offset and not a factor, and the other hybrids' were larger still. In GaN about 0.07 eV of that comes from how the measured ones are defined. Changes within a host were good to 28%, and those over 0.1 eV had the right sign in 96% of pairs. Ten phonon energies were 37% too low, largely as they leave out the ions beyond the cell.", "light": "Missed. All 16 energies were too low, by 0.45 eV on average (17%; DD-r²SCAN's missed by 12% and HISS's by 11%) and by up to 1.3 in ZnO, though changes over 0.2 eV within a host all had the right sign. Ten widths in GaN were within 11% on average, but their order was unreliable.", "cross_sections": "Missed badly. 30 of 44 got a value. The 16 that release under three times their relaxation energy were off by a median factor of 10, and by up to 10⁵. The other 14 were off by a median factor of about 6,000, and by up to 10¹⁰ or more, nearly all too low, as were all 7 at attractive centres.", "barriers": "Missed. The cross-sections' own had a value for only 11, which missed by 0.02 eV on average, or as much as their size. Of the 16 classical barriers on the curves, 8 were under 0.1 eV, and the rest were 0.12 to 2.3 eV. So a high barrier or a small cross-section here doesn't show that the real capture is slow."}, "known_error": "A random sample, of 69 levels of 25 defects, was repeated in HSE06 in a cell about twice as large, at one k-point. In gaps over 2 eV the levels moved by 0.3% of the gap on average, the relaxation energies by 1.5% of their mean and the barriers by 5% of theirs. In narrower gaps those were 1.3%, 7% and 27%, the last mostly in a few cases. Cross-sections typically moved under twofold, but at worst by over 10⁵ (in Ge). By the later, fuller set of those repeats, about one in nine distances between the minima, and one in seven Huang–Rhys factors, moved by 10% or more. Searching 26 crossings in all coordinates changed their barriers by about 20% of their mean, and lowered 5 by over 0.1 eV. In a small cell, VASP's HSE06 repeated 172 sums of the two relaxation energies to 0.3% of their mean in the wider gaps, and to 0.5% in the narrower. In one more it ended in another electronic state, and was 55% higher. A barrier that rests on an extended curve is rough. Searching 61 defects again, with three times the random moves, found a lower state at 7 of their 183 stable charges (4%).", "definitions": "Q is the mass-weighted distance along the straight line from the higher charge's minimum (x = 0) to the lower's (x = 1). A charge's relaxation energy is its energy at the other's structure above its own minimum. Its phonon energy is from the cell's curvature along Q about that minimum, and its Huang–Rhys factor counts the phonons in its relaxation. A barrier on the curves is the least classical energy at which the two states meet, with the carrier at its band's edge. Tunnelling or a crossing off the line can make a real activation energy far lower, and a repulsive centre's field adds to it. Marcus's is (released − λ)²/4λ, for the mean relaxation energy λ, where the two are within twofold. A capture is inverted if it releases more than the final charge's relaxation energy. Light's energies are vertical ones, between the level and that band's edge. They're given where they lie in the gap and both charges keep the carrier on the defect, and don't show that it glows. A width is at half height, for a Gaussian. It takes one vibration along the line for all those in the cell, and so is narrower than they would give wherever soft and stiff ones both take part. A cross-section is for direct capture by many phonons alone, into one final structure, and is the coefficient over √(3kT/m), with the density-of-states mass. It leaves out capture through excited or hydrogen-like states, other vibrations, Auger capture and light, so a real one can be far larger. The carrier is taken to be in its band, though many oxides trap holes by themselves. A host's atom between the sites, with an empty site beside it, has sometimes just swung aside by about 1 Å, with its bonds whole. A small v is a vacancy.", "notes_with_values_in_HSE06_unless_they_name_another_method": ["Some of these results are doubtful; see the notes after them."], "band_gap_eV": {"HSE06": 3.21, "DD-r²SCAN": 3.69, "HISS": 4.06, "r²SCAN": 2.36}, "level_above_valence_band_eV": {"HSE06": 2.38, "DD-r²SCAN": 2.6, "HISS": 2.75, "r²SCAN": 1.84}, "distance_between_the_minima_u½Å": {"HSE06": 2.34, "DD-r²SCAN": 2.36, "HISS": 2.35, "r²SCAN": 2.36}, "longest_move_of_an_atom_Å": {"HSE06": 0.52, "DD-r²SCAN": 0.53, "HISS": 0.54, "r²SCAN": 0.53}, "part_of_each_relaxation_energy_from_ions_beyond_the_cell_eV": 0.14, "states": [{"charge": 0, "net_spin_μB": 1, "structure_in_HSE06": "One H lies between the sites, with 1 P at 1.69 Å, 3 Ga at 2.09 to 2.23 Å and 4 N at 2.31 to 2.50 Å. One P lies on a 4-fold site of N, with 1 H at 1.69 Å and 4 Ga at 2.22 to 2.27 Å. Those two atoms are 1.69 Å apart.", "relaxation_energy_eV": {"HSE06": 1.02, "DD-r²SCAN": 1.06, "HISS": 1.15, "r²SCAN": 0.91}, "phonon_energy_meV": {"HSE06": 41, "DD-r²SCAN": 41, "HISS": 43, "r²SCAN": 39}, "Huang_Rhys_factor": {"HSE06": 23.0, "DD-r²SCAN": 24.0, "HISS": 25.0, "r²SCAN": 21.0}}, {"charge": -1, "net_spin_μB": 0, "structure_in_HSE06": "One H lies between the sites, with 3 Ga at 1.78 to 2.09 Å. One P lies on a 4-fold site of N, with 4 Ga at 2.19 to 2.22 Å and 1 H at 2.31 Å. Those two atoms are 2.31 Å apart.", "relaxation_energy_eV": {"HSE06": 1.34, "DD-r²SCAN": 1.41, "HISS": 1.51, "r²SCAN": 1.26}, "phonon_energy_meV": {"HSE06": 51, "DD-r²SCAN": 53, "HISS": 55, "r²SCAN": 51}, "Huang_Rhys_factor": {"HSE06": 25.0, "DD-r²SCAN": 26.0, "HISS": 27.0, "r²SCAN": 24.0}}], "electron_capture": {"reaction": "P_N–H_i(0) + e⁻ → P_N–H_i(-1)", "centre": "neutral", "energy_released_eV": {"HSE06": 0.83, "DD-r²SCAN": 1.09, "HISS": 1.31, "r²SCAN": 0.52}, "barrier_on_the_curves_eV": {"HSE06": 0.05, "DD-r²SCAN": 0.02, "HISS": 0.01}, "Marcus's_barrier_eV": {"HSE06": 0.03, "DD-r²SCAN": 0.0, "HISS": 0.0, "r²SCAN": 0.07}, "absorbed_light_that_frees_the_carrier_eV": {"HSE06": 1.85, "DD-r²SCAN": 2.15, "HISS": 2.47, "r²SCAN": 1.43}, "direct_multiphonon_cross_section_at_300_K_cm²": {"HSE06": 3.2e-15, "DD-r²SCAN": 1.1e-14, "HISS": 1.9e-14, "r²SCAN": 2.9e-16}, "its_range_among_the_hybrids_in_decades": 0.8, "in_HSE06": {"coupling_eV_per_u½Å": 0.072, "coupling_taken_at": "P_N–H_i(-1)", "Sommerfeld_factor_at_300_K": 1.0, "coefficient_at_300_K_cm³_per_s": 8.3e-08, "cross_section_cm²": {"150 K": 2.7e-15, "450 K": 3.5e-15}, "its_activation_energy_near_300_K_eV": 0.01}}, "hole_capture": {"reaction": "P_N–H_i(-1) + h⁺ → P_N–H_i(0)", "centre": "attractive", "energy_released_eV": {"HSE06": 2.38, "DD-r²SCAN": 2.6, "HISS": 2.75, "r²SCAN": 1.84}, "Marcus's_barrier_eV": {"HSE06": 0.3, "DD-r²SCAN": 0.38, "HISS": 0.37, "r²SCAN": 0.13}, "emitted_light_eV": {"HSE06": 1.36, "DD-r²SCAN": 1.54, "HISS": 1.59, "r²SCAN": 0.93}, "its_width_at_0_K_eV": {"HSE06": 0.45, "DD-r²SCAN": 0.45, "HISS": 0.48, "r²SCAN": 0.41}, "doubts_on_the_cross_section": "With the coupling at P_N–H_i(-1) instead, HSE06 gives 4.9e-22 cm². An attractive centre often captures much faster through its hydrogen-like states.", "direct_multiphonon_cross_section_at_300_K_cm²": {"HSE06": 1.8e-20, "DD-r²SCAN": 3.9e-22, "HISS": 4.4e-22, "r²SCAN": 1.8e-17}, "its_range_among_the_hybrids_in_decades": 1.7, "in_HSE06": {"coupling_eV_per_u½Å": 0.028, "coupling_taken_at": "P_N–H_i(0)", "Sommerfeld_factor_at_300_K": 12.0, "coefficient_at_300_K_cm³_per_s": 1.8e-13, "cross_section_cm²": {"150 K": 1.5e-20, "450 K": 4.5e-20}, "its_activation_energy_near_300_K_eV": 0.04}}, "agreement_between_methods": {"the_level_lies": {"in the gap's upper half": "HSE06, DD-r²SCAN, HISS and r²SCAN"}, "the_lower_barrier_on_the_curves_is": {"the electron's": "HSE06, DD-r²SCAN, HISS and r²SCAN"}, "the_electron's_capture_is": {"not inverted": "HSE06, DD-r²SCAN, HISS and r²SCAN"}, "the_hole's_capture_is": {"inverted": "HSE06, DD-r²SCAN, HISS and r²SCAN"}, "range_of_λ_among_the_hybrids_as_percent_of_its_mean": 12}, "atoms_in_HSE06": {"orbital_that_takes_the_carrier": "By Löwdin's projections at x = 0.4 and one k-point, which can make like atoms differ, it has 35% on H1 (mostly s), 11% on P1 (mostly p) and 9% on Ga6 (mostly p), and 4% on the half of the atoms that is furthest from the defect.", "bonds_and_near_distances_that_change_most_Å_from_0_to_-1": ["H1–P1 1.690 → 2.312", "Ga4–H1 2.227 → 1.778", "Ga5–H1 2.229 → 1.781", "Ga6–P1 2.267 → 2.187", "Ga4–N6 1.965 → 2.045", "Ga5–N7 1.965 → 2.043"], "columns": "atom | place at x = 0, in Å from the defect's middle | move to x = 1, in Å | moments at x = 0 and 1, in μB | Bader charges likewise", "nearest_atoms": ["H1 | 0.64 0.36 -0.42 | 0.32 0.19 -0.36 | 0.21 0.00 | -0.25 -0.57", "P1 | -0.64 -0.36 0.42 | -0.09 -0.05 0.06 | 0.18 0.00 | -0.94 -1.11", "Ga1 | -0.71 -0.41 -1.82 | 0.06 0.03 0.08 | 0.06 0.00 | 1.56 1.55", "Ga2 | -0.70 1.70 1.23 | 0.02 -0.03 -0.02 | 0.03 0.00 | 1.52 1.51", "Ga3 | 1.12 -1.45 1.23 | -0.02 0.03 -0.02 | 0.03 0.00 | 1.52 1.51", "Ga4 | 2.46 -0.40 -1.45 | -0.09 0.08 0.02 | 0.04 0.00 | 1.69 1.69", "Ga5 | 0.89 2.33 -1.45 | 0.03 -0.12 0.02 | 0.04 0.00 | 1.69 1.69", "Ga6 | -2.48 -1.43 1.21 | -0.02 -0.01 0.03 | 0.12 0.00 | 1.49 1.49", "N1 | 0.93 2.46 0.52 | 0.01 0.02 0.04 | 0.03 0.00 | -1.67 -1.67", "N2 | 2.60 -0.42 0.52 | 0.02 -0.01 0.04 | 0.03 0.00 | -1.67 -1.67", "N4 | -0.71 1.49 -2.21 | -0.03 0.01 -0.03 | 0.02 0.00 | -1.68 -1.68", "N5 | 2.49 1.44 -2.11 | 0.10 0.06 -0.09 | 0.02 0.00 | -1.68 -1.69", "N6 | 4.07 -1.31 -2.10 | -0.03 0.02 0.01 | 0.00 0.00 | -1.69 -1.68", "N7 | 0.90 4.18 -2.09 | 0.01 -0.04 0.01 | 0.00 0.00 | -1.69 -1.68"]}, "curves_in_HSE06": {"columns": "x | Q in u½Å | the cell's energy in eV above its own minimum, of P_N–H_i(0) | of P_N–H_i(-1). Brackets mark a point that the curve leaves out, as one charge's electrons are changing their state there or before it, and a dash one that wasn't obtained.", "points": ["-0.95 | -2.22 | 2.693 | –", "-0.79 | -1.85 | 1.490 | –", "-0.61 | -1.43 | 0.697 | (2.574)", "-0.39 | -0.90 | 0.213 | (1.979)", "0.00 | 0.00 | 0.000 | 1.201", "0.20 | 0.47 | 0.040 | 0.833", "0.40 | 0.94 | 0.149 | 0.505", "0.60 | 1.40 | 0.325 | 0.241", "0.80 | 1.87 | 0.567 | 0.064", "1.00 | 2.34 | 0.880 | 0.000", "1.30 | 3.04 | 1.492 | 0.167", "1.56 | 3.64 | 2.202 | 0.622", "1.82 | 4.26 | 3.132 | 1.413", "2.09 | 4.89 | (4.360) | 2.598"]}, "host_crystal": {"primitive_cell_Å": ["3.1839 0.0000 0.0000", "-1.5920 2.7574 0.0000", "0.0000 0.0000 5.1846"], "supercell_matrix": [[3, -1, 1], [-2, -3, 2], [1, -2, -2]], "nearest_image_Å": 12.6, "means_over_directions_in_r²SCAN": {"optical_permittivity": 5.43, "static_permittivity": 9.95, "mean_longitudinal_optical_phonon_meV": 91}, "masses_of_one_band_and_valley_in_HSE06": {"electron": {"density_of_states": 0.2, "harmonic_mean": 0.2}, "hole": {"density_of_states": 1.4, "harmonic_mean": 0.51}}}, "notes_on_the_results": {"notes_with_values_in_HSE06_unless_they_name_another_method": ["P_N–H_i(0) is never the lowest charge (a negative U), by at least 0.59 eV: +1 and -1 are equal at 2.68 eV from the valence band's edge.", "This P_N–H_i(-1) lies 0.29 eV above the lowest that was found at that charge, and so is metastable. The level between the two charges' lowest states is at 2.09 eV from the valence band's edge."]}, "run_times": ["HSE06 relaxation and search for lower electronic states in our DFT code, 4 runs (157 atoms): 21 to 30 s each on one H100.", "HSE06 in our DFT code: both charges' relaxations, the points of both curves, and the searches for lower electronic states (157 atoms): 167 s on one H100.", "HSE06 relaxation of the perfect supercell, and band edges in the primitive cell, in our DFT code (156 atoms): 19 s on one H200.", "HSE06 electron–phonon couplings with the band edges in our DFT code (157 atoms): 124 s on one H100.", "DD-r²SCAN in our DFT code: both charges' relaxations, the points of both curves, and the searches for lower electronic states (157 atoms): 216 s on one H100.", "DD-r²SCAN relaxation of the perfect supercell, and band edges in the primitive cell, in our DFT code (156 atoms): 17 s on one H200.", "HISS in our DFT code: both charges' relaxations, the points of both curves, and the searches for lower electronic states (157 atoms): 237 s on one H100.", "HISS relaxation of the perfect supercell, and band edges in the primitive cell, in our DFT code (156 atoms): 28 s on one H200.", "r²SCAN in our DFT code: both charges' relaxations, the points of both curves, and the searches for lower electronic states (157 atoms): 954 s on 32 vCPUs (AMD EPYC 9755).", "r²SCAN relaxation of the perfect supercell, and band edges in the primitive cell, in our DFT code (156 atoms): 12 s on one H200."]}